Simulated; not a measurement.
{"formula": "C12H14CuN4O4", "space_group": "P2_1", "property": "magnetic ground state among collinear orders", "method": {"name": "r²SCAN+rVV10", "program": "dft", "known_error": "On insulators without a U in our tests, it told rightly whether a magnet has a net moment or is an antiferromagnet in 124 of 135, missed measured ordered moments by 0.4 μB on average, and gave an order to 9 of 22 that really have none. Its competing phases and elements may have used any of our builds. Put on one zero, their energies agreed within 0.13 meV per atom in nine of ten, but about one magnetic run in fifty ended in another state."}, "notes": ["The moments are spins alone, and a site's is that within a sphere whose radius is about 0.4 of its atom's shortest bond.", "A label such as O2 counts that element's sites, in the structure's order.", "r²SCAN binds monovalent Cu in oxides too weakly against divalent Cu and the metal, by about 0.1 eV for each Cu atom in our test against measurement. So it makes Cu₂O unstable against CuO and Cu, though the real one is stable.", "This is the lowest state found from 11 collinear starts.", "Without a U, the gap in r²SCAN+rVV10 of a compound with moments on an open d shell can be several times too narrow."], "caution": "Some of these results are doubtful; see the notes after them.", "values": {"magnetic_order": "ferromagnetic", "kind_of_order_is_decided_in_this_method": false, "net_moment_μB_per_formula_unit": 1.0, "magnetisation_T": 0.035, "site_moments_μB": {"Cu": 0.65, "O2": 0.07, "O3": 0.07, "N1": 0.05, "N4": 0.05}}, "structure": {"cell": {"a": 7.416, "b": 9.411, "c": 9.482, "beta": 89.95}, "sites": [["Cu", "2a", 0.2348, 0.0023, 0.2477], ["C", "2a", 0.0009, 0.1918, 0.7074], ["C", "2a", 0.098, 0.6798, 0.7937], ["C", "2a", 0.0882, 0.497, 0.9336], ["C", "2a", 0.1801, 0.0732, 0.5188], ["C", "2a", 0.191, 0.158, 0.656], ["C", "2a", 0.2442, 0.5671, 0.9617], ["C", "2a", 0.2708, 0.4046, 0.5657], ["C", "2a", 0.329, 0.9117, 0.9799], ["C", "2a", 0.3902, 0.7913, 0.8795], ["C", "2a", 0.414, 0.4927, 0.5878], ["C", "2a", 0.4534, 0.841, 0.7361], ["C", "2a", 0.4615, 0.3035, 0.7122], ["O", "2a", 0.1276, 0.9485, 0.5275], ["O", "2a", 0.2595, 0.8654, 0.0942], ["O", "2a", 0.223, 0.1368, 0.4045], ["O", "2a", 0.3567, 0.0376, 0.95], ["N", "2a", 0.0026, 0.0679, 0.1716], ["N", "2a", 0.2497, 0.6817, 0.8726], ["N", "2a", 0.3033, 0.2851, 0.6448], ["N", "2a", 0.4675, 0.929, 0.3198], ["H", "2a", 0.005, 0.2371, 0.8128], ["H", "2a", 0.067, 0.7568, 0.7127], ["H", "2a", 0.067, 0.7656, 0.364], ["H", "2a", 0.0762, 0.5932, 0.2875], ["H", "2a", 0.0356, 0.4017, 0.9806], ["H", "2a", 0.1497, 0.4161, 0.5041], ["H", "2a", 0.2572, 0.0907, 0.734], ["H", "2a", 0.3416, 0.8697, 0.6674], ["H", "2a", 0.3524, 0.5475, 0.0347], ["H", "2a", 0.4391, 0.5965, 0.5443], ["H", "2a", 0.5344, 0.7598, 0.6847], ["H", "2a", 0.5023, 0.7397, 0.9348], ["H", "2a", 0.4826, 0.7265, 0.2161], ["H", "2a", 0.4615, 0.4345, 0.2507]], "relaxed_in": "r²SCAN+rVV10", "starting_structure": "a measured one from the Crystallography Open Database"}, "ground_state": {"method": "r²SCAN+rVV10", "program": "dft", "energy_above_hull_meV_per_atom": 204}, "notes_on_the_results": {"notes": ["Its volume ends 7% smaller and its cell's b ends 6% shorter than in the measured structure from which it began. The calculation leaves out thermal and zero-point expansion.", "The magnetic order is undecided, since the lowest states are too close to rank with confidence. One of them has opposed spins and no net moment, and the values are for another. The spins lie 7.4 Å or more apart and hardly couple, so they would be paramagnetic at all but the lowest temperatures."]}}